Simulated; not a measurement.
{"formula": "TbTc2", "space_group": "P6_3/mmc", "property": "relaxed structure and formation energy", "method": {"name": "r²SCAN", "program": "our DFT code", "known_error": "On compounds of trivalent lanthanides with 4f in the core in our tests, it missed measured volumes by 1.5% and five formation enthalpies by 0.1 eV per atom on average. Its competing phases and elements may have used any of our builds. Put on one zero, their energies agreed within 0.13 meV per atom in nine of ten, but about one magnetic run in fifty ended in another state."}, "notes": ["A learned potential took the relaxation's first steps, and DFT finished it. No distortion of lower symmetry was looked for, except any that an order of spins or orbitals brings, so the crystal may be unstable against one.", "The hull is built from a list of measured and predicted phases of these elements, in the same method. Most of those were relaxed by a learned potential and then loosely by DFT, which in a few left the potential's cell as it was.", "The density takes Tc's mass number as 98.", "The states at the Fermi level are averaged over about 0.1 eV.", "A label such as Tc1 counts that element's sites, in the structure's order.", "The formation energy is relative to hcp Tb (taken without spin, though weak 5d moments would lower that metal by about 20 meV per atom in r²SCAN with 4f frozen) and hcp Tc.", "Our list of phases has no other structure of this formula, so none was compared.", "Tb is calculated as trivalent, with its 4f electrons held in the core, so their moment and levels are left out. Its PAW file is pslibrary's, regenerated with an added f projector that was set by agreement with VASP.", "Holding 4f in the core leaves false steps in formation energy from one lanthanide to the next. The energy above the hull mostly cancels these steps. A frozen 4f shell overstates the lanthanides' contraction.", "Technetium has no stable isotope, so this crystal is radioactive."], "caution": "Some of these results are doubtful; see the notes after them.", "values": {"formation_energy_eV_per_atom": -0.178, "energy_above_hull_meV_per_atom": 0, "band_gap_eV": 0.0, "states_at_fermi_level_per_eV_per_atom": 1.12, "unenhanced_sommerfeld_coefficient_mJ_per_K2_per_mol_of_atoms": 2.63, "density_g_per_cm3": 10.71, "volume_Å3_per_atom": 18.33, "magnetic_order_without_4f_moments": "none", "dimensions_of_bonding": 3, "is_polar": false, "nearest_neighbours_Å": {"Tc–Tc": 2.61, "Tb–Tc": 3.14}, "neighbours": {"Tb": "12 Tc (6 at 3.14 and 6 at 3.15 Å) and 4 Tb (3 at 3.29 and 1 at 3.31 Å)", "Tc1": "6 Tc at 2.72 Å and 6 Tb at 3.14 Å [icosahedron]", "Tc2": "6 Tc (2 at 2.61, 2 at 2.72 and 2 at 2.75 Å) and 6 Tb (2 at 3.14 and 4 at 3.15 Å) [icosahedron]"}, "lowest_mixture_of_other_formulas": [{"formula": "Tb6Tc23", "space_group": "Fm-3m", "share_of_atoms": 0.767, "formation_energy_eV_per_atom": -0.042, "structure_is_by_analogy": true}, {"formula": "Tb3Tc", "space_group": "Pnma", "share_of_atoms": 0.233, "formation_energy_eV_per_atom": -0.102, "structure_is_by_analogy": true}], "energy_above_that_mixture_meV_per_atom": -123}, "structure": {"cell": {"a": 5.362, "c": 8.831}, "sites": [["Tb", "4f", "1/3", "2/3", 0.0625], ["Tc", "2a", 0, 0, 0], ["Tc", "6h", 0.829, 0.658, 0.25]], "relaxed_in": "r²SCAN", "before_relaxation": {"source": "a calculated one from the Materials Project", "space_group": "P6_3/mmc", "cell": {"a": 5.353, "c": 8.866}, "sites": [["Tb", "4f", "1/3", "2/3", 0.0629], ["Tc", "2a", 0, 0, 0], ["Tc", "6h", 0.8287, 0.6574, 0.25]]}}, "notes_on_the_results": {"notes": ["In a separate calculation of its elastic constants at 0 K, a strain lowered the structure's energy, so it came out mechanically unstable. These values are for it undistorted.", "The relaxed crystal is itself among the listed phases, one from the Materials Project, and the Materials Project or the COD lists a sample in its space group.", "No lower state came from starting with parallel or opposed spins."]}, "run_times": {"relaxation_and_ground_state": ["The learned potential PET-OMat, first guess at the structure, which DFT may not use (12 atoms): 8 s on 4 vCPUs (AMD EPYC).", "Our DFT code, r²SCAN single point, 13 runs (12 atoms): from 8 s (196 k-points, light settings) to 40 s (196 k-points, spin-polarised, light settings) on 4 vCPUs (AMD EPYC), summing to 4.8 min.", "Our DFT code, r²SCAN single point, 4 runs (spin-polarised, light settings): from 26 s (12 atoms, 196 k-points) to 32 s (24 atoms, 96 k-points) on 16 vCPUs (AMD EPYC), summing to 1.9 min.", "Our DFT code, r²SCAN relaxation, 2 runs (12 atoms, 5 steps): 14 s (245 k-points) and 18 s (486 k-points) on 16 vCPUs (AMD EPYC).", "Our DFT code, r²SCAN single point with band energies (12 atoms, 320 k-points, bands at 95 k-points): 12 s on 16 vCPUs (AMD EPYC).", "Together these used 63 vCPU-minutes."]}}